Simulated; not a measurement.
{"formula": "ScPd7As2", "space_group": "I4/mmm", "property": "electric field gradients and quadrupole couplings", "method": {"name": "r²SCAN", "program": "dft", "known_error": "In our tests on 74 crystals, 83 quadrupole couplings of various elements lay typically 10% from the measured ones, and within 25% four times in five, though small ones can be far off."}, "notes": ["The gradients are for atoms at rest. Vzz is the tensor's principal value of largest size. A coupling is the size of eQVzz/h, for the isotope's tabulated quadrupole moment Q (Stone, IAEA, INDC(NDS)-0833, 2021). A site's number counts its element's sites in the structure's order."], "caution": "Some of these results are doubtful; see the notes after them.", "structure": {"cell": {"a": 4.025, "c": 20.128}, "sites": [["Sc", "2a", 0, 0, 0], ["Pd", "2b", 0, 0, 0.5], ["Pd", "4d", 0, 0.5, 0.25], ["Pd", "8g", 0, 0.5, 0.0989], ["As", "4e", 0, 0, 0.3282]], "relaxed_in": "r²SCAN", "starting_structure": "a calculated one from the Alexandria database"}, "values": {"sites": {"Sc": {"Vzz_1e21_V_per_m2": -0.21, "asymmetry": 0.0, "isotope": "45Sc", "quadrupole_coupling_size_MHz": 1.12, "highest_NQR_line_MHz": 0.239}, "Pd1": {"Vzz_1e21_V_per_m2": null}, "Pd2": {"Vzz_1e21_V_per_m2": null}, "Pd3": {"Vzz_1e21_V_per_m2": null}, "As": {"Vzz_1e21_V_per_m2": 0.61, "asymmetry": 0.0, "Vzz_axis": "along c", "isotope": "75As", "quadrupole_coupling_size_MHz": 4.6, "highest_NQR_line_MHz": 2.3}}}, "ground_state": {"method": "r²SCAN", "program": "dft", "energy_above_hull_meV_per_atom": 23, "magnetic_order": "none"}, "notes_on_the_results": {"notes": ["In 10²¹ V/m², Vzz comes out as −6.43 (asymmetry 0.00) at Pd1, +0.88 (asymmetry 0.00) at Pd2 and +1.89 (asymmetry 0.91) at Pd3. That isn't given as a value, since it's what is left of large parts that cancel, on which our codes have disagreed.", "At As, a coarser mesh of k-points changes the gradient by 13%.", "By Löwdin's projections, As's p orbital along the axis of Vzz holds 1.19 electrons, and the two across it 1.19 each on average. These counts move charge from anions to cations, so they compare only between sites with like neighbours, and to about 0.03 electron. In our tests an imbalance of under 0.2 electron followed the gradient poorly.", "At Sc, a coarser mesh of k-points may change the gradient by up to a quarter, or by 0.04 × 10²¹ V/m² where it is small.", "Where the asymmetry is near 1, Vzz's sign and axis say little."]}, "run_times": {"this_property": ["r²SCAN single point with electric field gradients (10 atoms, 2,700 k-points): 16 s on 16 vCPUs (AMD EPYC).", "r²SCAN single point with electric field gradients (10 atoms, 1,152 k-points): 36 s on 4 vCPUs (AMD EPYC).", "r²SCAN single point (10 atoms, 576 k-points): 32 s on 4 vCPUs (AMD EPYC).", "Together these used 8.8 vCPU-minutes."]}}